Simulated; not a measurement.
{"formula": "CaLaMnNbO6", "space_group": "Pc", "property": "magnetic ordering temperature, exchange couplings and magnons", "method": {"name": "r²SCAN+U (U = 1.7 eV on Mn) fit to collinear orders' energies, with a classical Monte Carlo", "program": "The DFT code and UppASD 6.0.2", "known_error": "On oxides and fluorides with a U it was mostly too low, and came within a quarter of the measured ordering temperature for 7 of 9 in our first test but only 1 of 11 in a second, where it gave 0.1 to 2 times the measured one, and it was far too high for a ferromagnetic iodide."}, "notes": ["The couplings are from the energies of collinear orders, with the relaxed crystal held. 21 runs were made, in cells of up to 40 atoms. The k-meshes have 16 to 36 points.", "The magnons are from linear spin-wave theory without anisotropy.", "The Curie–Weiss temperature is much rougher than an ordering temperature, and can have the wrong sign where couplings compete.", "A coupling's neighbours are the number of such pairs that an atom of its first site has, on average.", "With the same couplings, quantum spins S would have mean-field and Curie–Weiss temperatures (S + 1)/S times as large as these classical ones.", "With a U the couplings and magnons may still be too strong. Classical spins order too low, which can hide that in the temperature.", "The remaining notes are on the crystal's structure and ground state.", "In our tests on oxides of divalent Mn or Ni, the gap in r²SCAN with a U was mostly too narrow, by up to 1.8 eV.", "r²SCAN+U can choose the wrong magnetic order, or give one to a crystal that really has none."], "caution": "Some of these results are doubtful; see the notes after them.", "structure": {"cell": {"a": 6.045, "b": 6.23, "c": 9.45, "beta": 129.16}, "sites": [["Ca", "2a", 0, 0.1552, 0], ["La", "2a", 0.4985, 0.1495, 0.4985], ["Mn", "2a", 0.2357, 0.3102, 0.7517], ["Nb", "2a", 0.8103, 0.3007, 0.2485], ["O", "2a", 0.0195, 0.0548, 0.7564], ["O", "2a", 0.1034, 0.2274, 0.5031], ["O", "2a", 0.1359, 0.3812, 0.2483], ["O", "2a", 0.5413, 0.1103, 0.2378], ["O", "2a", 0.6109, 0.2273, 0.9927], ["O", "2a", 0.6988, 0.424, 0.7496]], "relaxed_in": "r²SCAN+U (U = 1.7 eV on Mn)", "starting_structure": "a calculated one from the Alexandria database"}, "values": {"neel_temperature_K": 6.9, "mean_field_temperature_K": 10, "curie_weiss_temperature_K": -22, "model_keeps_the_order": true, "magnon_bandwidth_meV": 1.4, "fastest_magnon_speed_km_per_s": 0.96, "slowest_magnon_speed_km_per_s": 0.55, "mean_spins_with_what_they_induce_μB": {"Mn": 5.0}, "chief_couplings": [{"pair": "Mn–Mn", "distance_Å": 5.28, "neighbours": 2, "spins": "parallel", "J_meV": -0.44}, {"pair": "Mn–Mn", "distance_Å": 5.33, "neighbours": 2, "spins": "opposed", "J_meV": -0.5}, {"pair": "Mn–Mn", "distance_Å": 6.05, "neighbours": 2, "spins": "opposed", "J_meV": -0.48}, {"pair": "Mn–Mn", "distance_Å": 6.1, "neighbours": 2, "spins": "opposed", "J_meV": -0.29}, {"pair": "Mn–Mn", "distance_Å": 6.14, "neighbours": 2, "spins": "parallel", "J_meV": -0.29}, {"pair": "Mn–Mn", "distance_Å": 6.23, "neighbours": 2, "spins": "opposed", "J_meV": -0.31}, {"pair": "Mn–Mn", "distance_Å": 7.33, "neighbours": 2, "spins": "opposed", "J_meV": -0.51}, {"pair": "Mn–Mn", "distance_Å": 8.68, "neighbours": 2, "spins": "parallel", "J_meV": -0.06}]}, "ground_state": {"method": "r²SCAN+U", "program": "dft", "energy_above_hull_meV_per_atom": 50, "magnetic_order": "antiferromagnetic"}, "notes_on_the_results": {"notes": ["They are fitted to E = −Σ J e·e over pairs of unit vectors, so a positive J favours parallel spins. There are 8 couplings, out to 8.7 Å, which take in those of longer bonds. The fit has no separate term for one bond within that reach, at 8.68 Å, so its coupling is either missing or taken in by others. The fit misses the energies by 0.00 meV per spin, where those energies span 4.2 meV per spin.", "All of one atom's couplings add up to: Mn +2.61 meV. In such a sum each counts as positive where it favours this order. In the model, parallel spins lie 4.2 meV per spin above this order, with the structure held.", "In the model this order is stable against every small turn, so no spiral, canting or other order lies lower.", "Couplings that oppose this order cancel 38% of those that favour it. The Monte Carlo's figure is sensitive to errors in that share.", "The remaining notes are on the crystal's structure and ground state.", "The crystal lies 50 meV per atom above another structure of this formula, one from the Materials Project in space group Pc too but with its atoms arranged differently."]}, "run_times": {"this_property": ["r²SCAN+U single point, 20 runs (spin-polarised): from 10 s to 67 s (both of those: 40 atoms, 18 k-points) on 16 vCPUs, summing to 11 min.", "r²SCAN+U single point (20 atoms, 36 k-points, spin-polarised): 44 s on 4 vCPUs (Intel Xeon).", "UppASD, classical Heisenberg Monte Carlo temperature scan with the model's ground state and spin waves (4 spins and 32 couplings per cell, supercells of some thousands of spins): 26 s on 16 vCPUs (AMD EPYC).", "Together these used 3.1 vCPU-hours."]}}